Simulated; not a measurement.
{"material": "amorphous SiO₂/largely crystalline HfO₂ with an oxide layer of 50% Ca and 50% Zr", "family": "dipole layers between amorphous silica and largely crystalline hafnia", "design": {"dopant": "Zr", "codopant": "Ca", "share": 50}, "added_cations_1e14_per_cm2": {"Ca": 3.63, "Zr": 3.63}, "method": "Learned potentials made this structure. NEP89 quenched the two films, and PET-MAD relaxed them, and then, with every mass set to 25 u, melted the middle of the stack at 5000 K, held it at 3200 K for 4.5 ps, cooled it to 1400 K in 9 ps and then to 100 K, and relaxed it. r²SCAN at 500 eV (PAW, Γ point, dipole correction) then relaxed it for up to 12 steps, towards 0.12 eV/Å. Atoms tagged 0 stayed where the potentials put them, and those tagged 2 moved as one body. The undoped stacks' and crystalline oxides' values were calculated beforehand in the DFT code, with the same PAW files. A threshold shift is the vacuum step of a blank, which is the same stack with a layer of HfO₂, less this stack's.", "check_against_measurements": "This method missed its check: for six elements, differences between mean shifts were 0.32 V off, where 0.25 was allowed and predicting no change gives 0.44. That supports a large change's direction, and not its size. The other quantities are unchecked. No measured shift was compared for Ca. No measured shift was compared for Zr.", "limits": "There is no silicon channel, gate metal or fixed charge, and the layer was put at the interface by hand. The potentials have no explicit long-range electrostatics. PET-MAD's energies favour large dipoles more than r²SCAN's do, so it probably exaggerates differences between layers. The slab's free faces can set its gap. The melt's height is fixed by an assumed volume for each oxide, which the added thickness mostly repeats.", "note": "This is one small glass. Its step scatters from glass to glass by 0.6 to 1.2 V, depending on the layer, so only the mean of many is a prediction. A state's shares are as the DFT code divides it among the atoms, and another division would give other shares.", "zero_of_the_shifts": "The blank only adds HfO₂ to HfO₂, which should shift nothing, yet its vacuum step lies 0.26 ± 0.05 V from that of the stack with no layer, for an unknown cause. So the zero of these shifts is unsure by about that much, and those from the blank were mostly more negative than the measured ones.", "threshold_shift_of_all_cells_V": {"mean": -0.482, "standard_error": 0.075, "cells": 127, "mean_from_the_stack_with_no_layer": -0.213}, "r2SCAN": {"vacuum_step_hafnia_less_silica_eV": -1.229, "slab_gap_eV": 4.112, "highest_filled_state_shares": {"O": 0.94, "Si": 0.0, "Hf": 0.03, "Zr": 0.01, "Ca": 0.01}, "lowest_empty_state_shares": {"O": 0.39, "Si": 0.0, "Hf": 0.61, "Zr": 0.0, "Ca": 0.0}, "threshold_shift_V": -0.122, "largest_force_left_eV_per_angstrom": 0.1, "dopants": {"Ca": {"effective_coordination_number": 4.28, "oxygen_bond_angstrom": 2.321, "share_of_its_oxygens_on_Si": 0.39, "share_of_its_oxygens_on_Hf": 0.5}, "Zr": {"effective_coordination_number": 4.66, "oxygen_bond_angstrom": 2.037, "share_of_its_oxygens_on_Si": 0.37, "share_of_its_oxygens_on_Hf": 0.53}}, "Si_O_Si_bridges": 44, "oxygens_on_one_Si": 8, "O_O_bonds": 0}, "structure_from_the_learned_potentials": {"cell_angstrom": [10.5, 10.5, 29.0], "elements": "O O O O Si O O Si O Si O Si O O O O O Si Si O O Si Si Si O Si O O O Si O O O Si Si O O O Si O Si O O Si O Si O O Si O O O O O Si O O O O O O Si O Si Si O O O Si O O Si O O Hf O O O O O Hf O Hf Hf O O O Hf Hf O Hf Hf O O Hf Hf O O O O O O O O O Hf O O Hf Hf O O O O O O O Hf O O O Hf Hf Hf O Hf Hf O O O Hf O O O Hf O O O Hf O Hf O Hf O O O O O O Zr O O O Zr Ca Ca Ca O Ca O Zr Zr O O", "tags": "11101010110011101010101001111111010100000111000000000001100111001111000111221212221211212222211111112212122121221211212111211122221221122111212211111111111111111111", "positions_angstrom": [[2.377, 5.34, 11.498], [7.672, 8.417, 9.7], [10.201, 1.384, 14.064], [5.884, 2.443, 5.7], [3.244, 1.534, 11.737], [0.564, 1.267, 5.616], [7.159, 1.3, 12.435], [8.22, 1.629, 8.501], [8.615, 6.065, 9.738], [3.76, 5.522, 10.706], [4.979, 0.571, 7.466], [3.121, 4.092, 7.883], [8.944, 10.333, 10.995], [0.314, 9.45, 9.605], [1.321, 7.363, 12.693], [8.508, 2.124, 5.461], [0.764, 10.38, 12.055], [9.2, 8.319, 6.078], [1.413, 8.392, 9.184], [8.0, 7.351, 5.472], [5.904, 0.926, 10.16], [5.835, 0.018, 8.719], [8.187, 8.904, 11.145], [1.862, 1.843, 8.978], [3.276, 1.653, 5.832], [4.186, 8.01, 9.183], [8.344, 2.072, 10.026], [3.481, 4.844, 9.265], [9.194, 7.743, 11.679], [1.129, 6.339, 11.471], [10.32, 5.411, 11.612], [1.14, 7.019, 9.983], [7.012, 6.582, 7.749], [8.862, 6.099, 11.373], [3.934, 6.487, 6.37], [2.9, 8.914, 9.518], [9.583, 1.3, 7.697], [5.411, 6.386, 5.676], [4.66, 1.943, 6.65], [0.157, 7.94, 5.428], [6.974, 6.236, 6.148], [3.731, 0.01, 11.923], [2.996, 1.929, 10.152], [1.042, 0.752, 13.405], [1.915, 0.639, 7.886], [9.534, 1.0, 6.094], [1.792, 3.168, 8.015], [2.84, 7.321, 5.511], [8.152, 7.243, 8.709], [7.395, 0.229, 8.312], [2.162, 9.77, 5.625], [4.149, 7.168, 7.812], [7.429, 4.682, 5.829], [3.195, 5.057, 6.595], [1.643, 8.293, 6.008], [4.528, 2.367, 12.298], [4.352, 7.001, 10.418], [9.048, 9.944, 5.827], [7.467, 2.858, 7.742], [7.858, 5.709, 12.516], [4.775, 4.997, 11.817], [7.023, 1.907, 10.937], [4.41, 3.12, 7.74], [1.981, 0.748, 6.241], [5.491, 3.702, 12.365], [0.541, 1.5, 9.938], [5.383, 9.06, 9.082], [2.058, 1.914, 12.815], [7.337, 3.072, 6.134], [9.196, 7.953, 7.681], [1.437, 8.235, 7.605], [0.018, 0.122, 10.65], [5.956, 0.97, 18.469], [0.391, 8.412, 19.909], [2.189, 0.495, 23.144], [0.437, 6.893, 23.568], [3.87, 5.784, 19.159], [2.192, 9.742, 21.559], [8.166, 1.051, 16.151], [5.69, 9.749, 21.556], [9.188, 0.496, 23.142], [5.69, 7.222, 21.757], [9.396, 9.729, 19.346], [5.689, 0.499, 23.14], [7.191, 5.969, 19.555], [7.449, 7.72, 15.901], [5.689, 1.972, 21.75], [7.541, 2.325, 17.775], [7.44, 8.336, 22.04], [7.44, 4.453, 23.513], [5.689, 5.748, 23.144], [0.441, 3.081, 22.042], [3.94, 4.452, 23.516], [0.46, 3.358, 20.012], [7.087, 7.245, 17.65], [0.237, 2.065, 18.472], [5.267, 8.399, 17.719], [8.986, 6.422, 17.952], [6.985, 8.975, 12.228], [0.45, 6.87, 15.735], [0.439, 4.451, 23.513], [9.19, 7.217, 21.747], [0.744, 0.4, 19.462], [7.442, 6.896, 23.566], [7.448, 8.861, 19.417], [7.44, 3.085, 22.039], [2.189, 7.214, 21.753], [0.417, 5.799, 19.46], [3.938, 8.334, 22.043], [9.024, 4.908, 19.43], [7.44, 9.703, 23.514], [0.438, 9.701, 23.51], [7.436, 3.385, 19.819], [2.189, 1.964, 21.752], [3.509, 0.162, 18.39], [3.952, 8.657, 20.032], [3.937, 6.894, 23.572], [5.62, 4.776, 19.456], [9.19, 1.967, 21.752], [9.958, 9.125, 17.496], [3.993, 3.254, 19.938], [2.116, 4.68, 19.392], [3.939, 3.085, 22.041], [3.666, 6.718, 17.048], [1.926, 5.564, 17.474], [2.18, 9.441, 19.418], [2.189, 5.745, 23.145], [5.689, 4.5, 21.558], [3.939, 1.644, 23.568], [3.941, 9.702, 23.517], [4.085, 2.089, 18.235], [7.438, 1.646, 23.565], [9.187, 9.745, 21.556], [5.401, 10.379, 14.499], [5.524, 9.656, 19.226], [9.19, 4.494, 21.555], [0.439, 1.642, 23.571], [9.302, 3.515, 17.967], [0.396, 7.073, 17.718], [2.211, 8.104, 17.95], [9.189, 5.747, 23.139], [6.591, 3.426, 11.201], [0.44, 8.33, 22.039], [2.192, 4.493, 21.56], [7.333, 3.492, 16.122], [1.793, 10.282, 14.514], [5.679, 5.822, 17.227], [0.643, 1.454, 16.63], [5.644, 3.414, 17.946], [9.842, 0.079, 15.848], [8.903, 1.048, 18.73], [5.978, 3.763, 13.892], [9.935, 9.067, 14.53], [1.304, 8.14, 14.489], [3.759, 10.096, 15.871], [2.049, 3.7, 15.993], [8.072, 2.48, 14.262], [2.174, 3.002, 18.148], [8.214, 7.545, 13.933], [3.132, 7.958, 15.496], [5.608, 10.436, 12.681], [5.394, 4.052, 15.876], [4.054, 2.433, 16.228], [3.734, 5.184, 15.669]]}, "structure_after_r2SCAN": {"cell_angstrom": [10.5, 10.5, 29.0], "elements": "O O O O Si O O Si O Si O Si O O O O O Si Si O O Si Si Si O Si O O O Si O O O Si Si O O O Si O Si O O Si O Si O O Si O O O O O Si O O O O O O Si O Si Si O O O Si O O Si O O Hf O O O O O Hf O Hf Hf O O O Hf Hf O Hf Hf O O Hf Hf O O O O O O O O O Hf O O Hf Hf O O O O O O O Hf O O O Hf Hf Hf O Hf Hf O O O Hf O O O Hf O O O Hf O Hf O Hf O O O O O O Zr O O O Zr Ca Ca Ca O Ca O Zr Zr O O", "tags": "11101010110011101010101001111111010100000111000000000001100111001111000111221212221211212222211111112212122121221211212111211122221221122111212211111111111111111111", "positions_angstrom": [[2.35, 5.381, 11.489], [7.656, 8.417, 9.696], [10.159, 1.561, 13.95], [5.884, 2.443, 5.7], [3.24, 1.532, 11.703], [0.564, 1.267, 5.616], [7.168, 1.381, 12.426], [8.22, 1.629, 8.501], [8.6, 6.065, 9.746], [3.73, 5.538, 10.69], [4.979, 0.571, 7.466], [3.121, 4.092, 7.883], [8.93, 10.342, 10.968], [0.313, 9.46, 9.603], [1.298, 7.455, 12.588], [8.508, 2.124, 5.461], [0.747, 10.437, 12.038], [9.2, 8.319, 6.078], [1.401, 8.395, 9.179], [8.0, 7.351, 5.472], [5.912, 0.924, 10.157], [5.835, 0.018, 8.719], [8.159, 8.924, 11.139], [1.862, 1.843, 8.978], [3.276, 1.653, 5.832], [4.179, 8.013, 9.18], [8.356, 2.087, 10.018], [3.456, 4.85, 9.262], [9.147, 7.747, 11.678], [1.098, 6.371, 11.428], [10.306, 5.431, 11.616], [1.09, 7.001, 9.921], [7.012, 6.582, 7.749], [8.84, 6.103, 11.382], [3.934, 6.487, 6.37], [2.887, 8.9, 9.536], [9.583, 1.3, 7.697], [5.411, 6.386, 5.676], [4.66, 1.943, 6.65], [0.157, 7.94, 5.428], [6.974, 6.236, 6.148], [3.711, 0.014, 11.93], [3.019, 1.913, 10.119], [0.994, 0.89, 13.34], [1.915, 0.639, 7.886], [9.534, 1.0, 6.094], [1.792, 3.168, 8.015], [2.84, 7.321, 5.511], [8.152, 7.243, 8.709], [7.395, 0.229, 8.312], [2.162, 9.77, 5.625], [4.149, 7.168, 7.812], [7.429, 4.682, 5.829], [3.195, 5.057, 6.595], [1.643, 8.293, 6.008], [4.546, 2.34, 12.256], [4.358, 6.999, 10.408], [9.048, 9.944, 5.827], [7.467, 2.858, 7.742], [7.869, 5.682, 12.546], [4.722, 4.991, 11.803], [7.023, 1.928, 10.913], [4.41, 3.12, 7.74], [1.981, 0.748, 6.241], [5.47, 3.7, 12.291], [0.536, 1.518, 9.927], [5.37, 9.064, 9.075], [2.043, 2.004, 12.724], [7.337, 3.072, 6.134], [9.196, 7.953, 7.681], [1.437, 8.235, 7.605], [0.0, 0.14, 10.63], [5.846, 1.178, 18.282], [0.293, 8.612, 19.727], [2.085, 0.702, 22.963], [0.332, 7.101, 23.387], [3.787, 6.0, 19.01], [2.088, 9.949, 21.379], [8.064, 1.283, 15.976], [5.586, 9.956, 21.375], [9.084, 0.703, 22.961], [5.585, 7.429, 21.576], [9.296, 9.949, 19.197], [5.585, 0.706, 22.96], [7.13, 6.177, 19.43], [7.398, 8.057, 15.82], [5.585, 2.179, 21.57], [7.452, 2.529, 17.608], [7.336, 8.543, 21.859], [7.336, 4.66, 23.332], [5.584, 5.955, 22.964], [0.336, 3.288, 21.861], [3.836, 4.66, 23.336], [0.37, 3.567, 19.831], [7.023, 7.491, 17.535], [0.153, 2.26, 18.294], [5.146, 8.607, 17.566], [8.9, 6.588, 17.764], [6.968, 9.032, 12.226], [0.353, 7.053, 15.57], [0.335, 4.658, 23.332], [9.086, 7.424, 21.566], [0.618, 0.609, 19.331], [7.338, 7.103, 23.386], [7.335, 9.073, 19.246], [7.336, 3.293, 21.858], [2.085, 7.421, 21.573], [0.338, 6.01, 19.283], [3.834, 8.541, 21.863], [8.953, 5.098, 19.254], [7.335, 9.91, 23.334], [0.334, 9.908, 23.33], [7.343, 3.586, 19.634], [2.085, 2.171, 21.571], [3.402, 0.394, 18.243], [3.835, 8.872, 19.852], [3.833, 7.101, 23.391], [5.555, 4.998, 19.284], [9.086, 2.174, 21.572], [9.838, 9.299, 17.351], [3.88, 3.466, 19.75], [2.035, 4.881, 19.214], [3.834, 3.292, 21.861], [3.615, 6.944, 16.917], [1.865, 5.802, 17.308], [2.07, 9.661, 19.245], [2.084, 5.952, 22.964], [5.584, 4.707, 21.377], [3.834, 1.851, 23.387], [3.836, 9.91, 23.336], [3.985, 2.316, 18.045], [7.334, 1.853, 23.385], [9.082, 9.952, 21.376], [5.34, 10.514, 14.493], [5.404, 9.875, 19.059], [9.086, 4.701, 21.375], [0.335, 1.85, 23.39], [9.235, 3.7, 17.796], [0.304, 7.278, 17.566], [2.104, 8.361, 17.748], [9.085, 5.954, 22.958], [6.544, 3.448, 11.102], [0.336, 8.538, 21.858], [2.087, 4.7, 21.38], [7.298, 3.766, 16.004], [1.73, 10.441, 14.462], [5.644, 6.042, 17.111], [0.549, 1.541, 16.501], [5.556, 3.62, 17.779], [9.705, 0.234, 15.722], [8.801, 1.244, 18.552], [5.948, 3.809, 13.808], [9.877, 9.244, 14.387], [1.251, 8.317, 14.346], [3.66, 10.259, 15.813], [2.003, 3.987, 15.779], [8.084, 2.76, 14.145], [2.066, 3.226, 17.938], [8.254, 7.593, 13.937], [3.066, 8.13, 15.345], [5.604, 10.518, 12.691], [5.345, 4.264, 15.742], [3.967, 2.679, 16.051], [3.716, 5.426, 15.524]]}, "run_times": ["melt and quench of 2 cells with the learned potential PET-MAD, 64 runs (164 atoms): 1,963 to 5,732 s each on 4 vCPUs (AMD EPYC, Intel Xeon).", "r²SCAN relaxation, 127 runs (164 atoms): 104 to 916 s each on 16 vCPUs (AMD EPYC, Intel Xeon).", "HSE06 single point, 4 runs (164 atoms): 477 to 692 s each on 16 vCPUs (AMD EPYC, Intel Xeon)."]}